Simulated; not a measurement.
{"formula": "NbO2", "space_group": "C2/m", "property": "surface energy and work function", "of": {"face": "(2 0 -1)", "termination": "O, with Nb at 0.46 Å and O at 1.75 Å beneath it as cut"}, "method": {"name": "r²SCAN on a slab", "program": "dft", "known_error": "In our r²SCAN tests, work functions were 0.2 eV too low on average and up to 0.7 (37 faces of 16 crystals), and five elements' mean surface energies within 21% of measurement; compounds' are untested."}, "notes": ["The surface stress is rough: in our test on one face of a metal, it went from 0.8 to 1.9 N/m with the mesh and the thickness.", "The cut isn't flat, but goes round some atoms.", "The cut breaks 20.5 Nb–O (2.10 to 2.33 Å) and 3.4 Nb–Nb (2.53 Å) bonds per nm², for the two new faces together.", "The slab is bare and stoichiometric. A learned potential (PET-OMat) chose its cut and starting positions, from which r²SCAN relaxed it. A reconstruction may have been missed, and no other thickness was tried."], "caution": "The crystal's structure or ground state is in some doubt; see the notes after the results.", "structure": {"cell": {"a": 13.191, "b": 3.87, "c": 6.842, "beta": 111.56}, "sites": [["Nb", "4i", 0.0892, 0, 0.1561], ["Nb", "4i", 0.1932, 0, 0.7659], ["O", "4i", 0.0641, 0, 0.8335], ["O", "4i", 0.1387, 0, 0.4868], ["O", "4i", 0.2654, 0, 0.1548], ["O", "4i", 0.3611, 0, 0.8276]], "relaxed_in": "r²SCAN", "starting_structure": "a calculated one from the Alexandria database", "slab": {"atoms": 24, "thickness_A": 11.1, "surface_cell": {"a": 3.87, "b": 7.8, "gamma": 75.6}}}, "values": {"surface_energy_J_per_m2": 1.57, "work_function_eV": 2.78, "tensile_surface_stress_averaged_over_directions_N_per_m": 2.1, "outer_atoms_move_out_from_slab_middle_A": {"O": -0.27}}, "ground_state": {"method": "r²SCAN", "program": "dft", "energy_above_hull_meV_per_atom": 47, "magnetic_order": "none"}, "notes_on_the_results": {"notes": ["Another cut of this face gives 1.33 J/m².", "The remaining notes are on the crystal's structure and ground state.", "The crystal lies 47 meV per atom above another structure of this formula, one from the Materials Project in space group I4_1/a.", "The ground state's bands, in r²SCAN, touch or overlap only slightly, and that functional can close a real gap."]}, "run_times": {"this_property": ["The learned potential PET-OMat, first guess at the structure, which DFT may not use (12 atoms): 10 s on 4 vCPUs (AMD EPYC).", "The learned potential PET-OMat, screening and relaxations of candidate slabs, 3 runs (at most 112 atoms): from 63 s (1 face) to 10 min (15 faces) on 16 vCPUs (AMD EPYC), summing to 12 min.", "r²SCAN relaxation in a fixed cell, 5 runs (24 atoms, cell with vacuum): from 30 s (50 k-points, 8 steps) to 42 s (60 k-points, 11 steps) on 16 vCPUs (AMD EPYC), summing to 2.9 min.", "r²SCAN single point, 8 runs: from 19 s (12 atoms, 1,232 k-points) to 34 s (24 atoms, 112 k-points, cell with vacuum) on 16 vCPUs (AMD EPYC), summing to 3.5 min.", "Together these used 5.0 vCPU-hours.", "These runs were for 5 cuts of its faces together."]}}